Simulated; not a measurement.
{"formula": "Hf6CuSn2", "space_group": "P-62m", "property": "relaxed structure and formation energy", "method": {"name": "r²SCAN", "program": "dft", "known_error": "On alloys and other crystals with few anions or none in our tests, it missed measured formation enthalpies by 0.05 eV per atom and volumes by 1.5% on average. Its competing phases and elements may have used any of our builds. Put on one zero, their energies agreed within 0.13 meV per atom in nine of ten, but about one magnetic run in fifty ended in another state."}, "notes": ["A learned potential took the relaxation's first steps, and DFT finished it. No distortion of lower symmetry was looked for, except any that an order of spins or orbitals brings, so the crystal may be unstable against one.", "The values with spin–orbit coupling rest on a further run, with no atom moved. All the others leave it out.", "The hull is built from a list of measured and predicted phases of these elements, in the same method. Most of those were relaxed by a learned potential and then loosely by DFT, which in a few left the potential's cell as it was.", "In our tests the cohesive energies of 22 transition metals missed by 0.4 eV per atom on average, and a compound carries its elements' errors in proportion.", "The states at the Fermi level are averaged over about 0.1 eV.", "A label such as Hf1 counts that element's sites, in the structure's order.", "The formation energy is relative to hcp Hf, fcc Cu and grey Sn.", "Our list of phases has no other structure of this formula, so none was compared.", "r²SCAN puts grey tin, the reference for Sn, about 0.1 eV per atom too far below white tin, the metal (against the real difference in Mehl et al., arXiv:2010.07168). So a metal's formation energy can be about 0.1 eV too high for each Sn atom, as our fit to measured intermetallics also finds, with a wide scatter. That changes its energy above the hull only where elemental Sn is a competing phase."], "values": {"formation_energy_eV_per_atom": -0.318, "energy_above_hull_meV_per_atom": 0, "cohesive_energy_eV_per_atom": 5.72, "band_gap_eV": 0.0, "states_at_fermi_level_per_eV_per_atom": 0.7, "unenhanced_sommerfeld_coefficient_mJ_per_K2_per_mol_of_atoms": 1.64, "density_g_per_cm3": 12.11, "volume_Å3_per_atom": 20.9, "magnetic_order": "none", "formation_energy_with_spin_orbit_eV_per_atom": -0.32, "band_gap_with_spin_orbit_eV": 0.0, "states_at_fermi_level_with_spin_orbit_per_eV_per_atom": 0.7, "dimensions_of_bonding": 3, "is_polar": false, "nearest_neighbours_Å": {"Hf–Cu": 2.63, "Hf–Sn": 2.98}, "neighbours": {"Hf1": "4 Sn at 2.99 Å, 1 Cu at 3.06 Å and 8 Hf (4 at 3.23, 2 at 3.32 and 2 at 3.63 Å)", "Hf2": "2 Cu at 2.63 Å (87° apart), 2 Sn at 2.98 Å and 10 Hf at 3.23 to 3.63 Å", "Cu": "9 Hf (6 at 2.63 and 3 at 3.06 Å)", "Sn": "9 Hf (3 at 2.98 and 6 at 2.99 Å)"}, "shortest_distances_of_other_pairs_Å": {"Cu–Cu": 3.63, "Sn–Sn": 3.63}, "lowest_mixture_of_other_formulas": [{"formula": "Hf5Sn3", "space_group": "P6_3/mcm", "share_of_atoms": 0.593, "formation_energy_eV_per_atom": -0.433, "structure_is_from": "the Materials Project"}, {"formula": "Hf2Cu", "space_group": "I4/mmm", "share_of_atoms": 0.333, "formation_energy_eV_per_atom": -0.153, "structure_is_from": "the Materials Project"}, {"formula": "Hf", "share_of_atoms": 0.074}], "energy_above_that_mixture_meV_per_atom": -10}, "structure": {"cell": {"a": 7.734, "c": 3.631}, "sites": [["Hf", "3f", 0.3959, 0, 0], ["Hf", "3g", 0.7547, 0, 0.5], ["Cu", "1a", 0, 0, 0], ["Sn", "2d", "1/3", "2/3", 0.5]], "relaxed_in": "r²SCAN", "before_relaxation": {"source": "a calculated one from the Alexandria database", "space_group": "P-62m", "cell": {"a": 7.815, "c": 3.598}, "sites": [["Hf", "3f", 0.394, 0, 0], ["Hf", "3g", 0.7524, 0, 0.5], ["Cu", "1a", 0, 0, 0], ["Sn", "2d", "1/3", "2/3", 0.5]]}}, "notes_on_the_results": {"notes": ["The relaxed crystal is itself among the listed phases, one from Alexandria.", "No lower state came from starting with parallel or opposed spins."]}, "run_times": {"relaxation_and_ground_state": ["The learned potential PET-MAD, first guess at the structure, which DFT may not use (9 atoms): 9 s on 4 vCPUs (Intel Xeon).", "r²SCAN single point, 13 runs (9 atoms): from 17 s (250 k-points, light settings) to 55 s (250 k-points, spin-polarised, light settings) on 4 vCPUs (AMD EPYC), summing to 7.5 min.", "r²SCAN single point, 4 runs (18 atoms, spin-polarised, light settings): from 28 s (5×5×5 k-mesh) to 57 s (180 k-points) on 16 vCPUs (AMD EPYC), summing to 2.7 min.", "r²SCAN relaxation (9 atoms, 250 k-points, 6 steps): 44 s on 4 vCPUs (AMD EPYC).", "r²SCAN single point with band energies (9 atoms, 275 k-points, bands at 132 k-points): 15 s on 16 vCPUs (AMD EPYC).", "r²SCAN single point with density of states (9 atoms, 128 k-points, 1,024-point k-mesh for the density of states): 33 s on 4 vCPUs (AMD EPYC).", "r²SCAN+SOC single point with density of states (9 atoms, 128 k-points, 1,024-point k-mesh for the density of states): 39 s on 16 vCPUs (AMD EPYC).", "Together these used 94 vCPU-minutes."]}}